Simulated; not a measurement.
{"formula": "AgAu2Zn6", "space_group": "C2/m", "property": "orbital make-up of the electronic states", "method": {"name": "r²SCAN, with Löwdin's projections of the states", "program": "our DFT code", "known_error": "In our tests on 61 crystals, our DFT code and VASP agreed within 0.05 eV on a centre and 1 point on a share nine times in ten, but another choice of orbitals often changes a share by 10 to 60% of itself, and typically moves a centre by 0.1 eV, or by 0.3 for an early metal's d and 0.7 for a metal's p."}, "notes": ["Our DFT code projects the states on free atoms' orbitals, made orthogonal by Löwdin's method, and our own script averages over energy, so counts and shares are approximate.", "A shell's centre is the mean energy of the middle 80% of its filled states, over all its element's atoms, and its marks are the means around their 10% and 90% points. Its count includes its share of the bonds, so a formally empty shell has one too.", "In our tests against measurement (in arXiv:1505.05245 and arXiv:2007.11150), r²SCAN put the d states of Zn and Cd 1.6 to 3.2 eV too high.", "Energies are from the Fermi level, and states are counted down to −12 eV, or −17 for Zn 3d. A shell may have gaps between its marks, so its centre is a mean and needn't be a level. Weight in a distant band can pull a mark far out, and the centre too.", "Densities of states are of both spins, and are converged to about 5%, except beside narrow peaks and in dips. Those at the Fermi level are averaged over about 0.1 eV, so beside a steep edge they take in its tail.", "These states are calculated without spin–orbit coupling, which would split Au 5d."], "caution": "Some of these results are doubtful; see the notes after them.", "structure": {"cell": {"a": 7.357, "b": 4.611, "c": 8.098, "beta": 96.29}, "sites": [["Ag", "2a", 0, 0, 0], ["Au", "4i", 0.3518, 0, 0.2258], ["Zn", "4i", 0.0109, 0, 0.3389], ["Zn", "4i", 0.3241, 0, 0.8867], ["Zn", "4i", 0.3261, 0, 0.5544]], "relaxed_in": "r²SCAN", "starting_structure": "a calculated one from the Alexandria database"}, "values": {"filled_shells": {"Ag 4d": {"electrons_per_atom": 9.9, "centre_eV": -5.52, "lower_mark_eV": -7.2, "upper_mark_eV": -4.4}, "Au 5d": {"electrons_per_atom": 9.8, "centre_eV": -5.36, "lower_mark_eV": -7.3, "upper_mark_eV": -4.1}, "Zn 3d": {"electrons_per_atom": 10.0, "centre_eV": -7.99, "lower_mark_eV": -8.5, "upper_mark_eV": -7.2}}, "states_at_the_fermi_level_per_eV_per_atom": 0.22, "mean_states_per_eV_per_atom_in_ranges_from_the_fermi_level": {"−1.5 to 0 eV": 0.25, "−0.3 to 0 eV": 0.23, "0 to 0.3 eV": 0.23, "0 to 1.5 eV": 0.22}, "shares_at_the_fermi_level_percent": {"Au 5d": 5, "Ag 4d": 2, "Zn 3d": 1, "the rest": 92}, "states_at_the_fermi_level_per_eV_per_atom_of_its_element": {"Ag 4d": 0.031, "Au 5d": 0.049, "Zn 3d": 0.005}}, "ground_state": {"method": "r²SCAN", "program": "our DFT code", "energy_above_hull_meV_per_atom": 51, "magnetic_order": "none"}, "notes_on_the_results": {"notes": ["Within 1.5 eV of the Fermi level the density of states, per eV and atom and averaged over about 0.1 eV, is highest (0.30) at the upper end of that range. Within 1.5 eV of the Fermi level it is lowest (0.20) at +1.05 eV.", "The rest of the states lies in shells that aren't named, such as most elements' outer s, or in no orbital, as between the atoms. At the Fermi level it is so large that the named shells are a poor description. Most metals' empty p shells aren't projected on, so their neighbours' counts and shares take in part of that weight."]}, "run_times": {"this_property": ["Our DFT code, r²SCAN single point with density of states (9 atoms, 405 k-points, 2,312-point k-mesh for the density of states): 31 s on 16 vCPUs (AMD EPYC)."]}}